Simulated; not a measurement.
{"subject": "A step of wet etching: the Si–C bond of Si(CH₃)₂(OH)–CH₃, attacked in water by HF₂⁻, with 3 further water molecules", "context": "The cluster is a free molecule that stands for one site of a low-k organosilicate, with no lattice to hold it. The etchant is met in buffered and dilute HF. Clusters and etchants are crossed systematically, so this needn't be a workable etch, and one step's rate isn't a film's etch rate.", "cluster_smiles": "C[Si:1](C)(O)[CH3:2]", "etchant_smiles": "[F-:3].F", "numbered_atoms": "1 is the centre, 2 leaves it, and 3 or an atom like it attacks. Protons on N, O, S and halogens are free to move, so the names are of the starting forms.", "total_charge": -1, "method": {"search": "A learned potential (OrbMol-v2), with a correction for the solvent that we fitted to DFT, searched at random for the complexes, intermediates and saddles, with protons passing directly or by way of the other molecules. It kept only paths on which the named etchant breaks the named bond, though a water may bind the centre too, and which leave the cluster's other bonds whole. So an attack by another of the molecules, on another bond or on a capping group may be faster. Most of that search ran on a quicker network that we taught to copy the potential, which then refined the lowest. All structures are closed shells, so no path by way of radicals, or of the solid's own electrons and holes, was searched.", "structures_and_vibrations": "B3LYP-D4 in PySCF, in a C-PCM continuum of water with SMD's radii (but at least 2 Å for metals), then converged the lowest candidates, followed each saddle downhill to both its ends by relaxations in short steps, and gave the vibrations, by differences of its forces. Its basis is def2-SVP on H to F, and def2-TZVP on heavier atoms without the main groups' f functions, with diffuse functions on N, chalcogens and halogens. Every structure, vibration and energy here is from DFT or beyond. ", "energies": "Final energies are single points by PySCF, in the def2-TZVPD basis with density fitting, in SMD's continuum of water at 25 °C, with SMD18's radii for Br and I and at least 2 Å for each metal. Elements past Kr have def2's scalar-relativistic core potentials, and there is no other relativity, no spin–orbit coupling and no counterpoise correction. The second continuum is C-PCM, with 1.2 times the van der Waals radii (1.32 Å for H, and at least 2.4 Å for metals) and no surface tensions. The values in a vacuum are on the same structures. There most ions with two or more negative charges don't bind their last electrons, which only the basis holds in. CCSD(T) is a composite estimate of its basis limit in a vacuum, with ωB97M-V's solvation energy added: Hartree–Fock in quadruple zeta, MP2's correlation extrapolated from triple and quadruple zeta (both by PySCF), and Psi4's DLPNO-CCSD(T) less its local MP2 in triple zeta, with its normal cut-offs, but for a tight one on pairs and looser ones on triples. The bases are jun-cc-pV(n+d)Z for H, B to F and Al to Cl, cc-pwCVnZ for the d block, and aug-cc-pwCVnZ less its highest diffuse shell for the heavier p block, with core potentials from Cu on. The d block's outer cores and the heavier p block's d shells are correlated, and other cores are frozen. On 14 small reactions of ours, the local approximation was 0.014 eV (0.6% of their mean size) from canonical CCSD(T) on average, and at most 0.04 eV (3%), and bound every complex a little too weakly.", "charges_and_bond_orders": "Charges, Wiberg's bond orders (both in intrinsic atomic orbitals) and frontier levels are ωB97M-V's in SMD. Atoms are numbered by their lines in that point's own structure, and angles are in degrees.", "free_energies": "A free energy adds to each method's energy the zero-point and thermal terms of a rigid rotor and harmonic oscillator, with Grimme's free-rotor entropy for soft modes, at 1 mol/L. Each state is the lowest arrangement that was found for it, with no symmetry number or entropy of conformers, so values are for one bond. Changes of conformer and of hydrogen bonds, the moves of protons away from an intermediate's centre or within the reactants' and products' complexes, and a metal's uptake of water are all taken to be fast.", "barriers_and_rates": "The barrier is the largest rise in free energy along the path, from the separate reactants, their complex, or any intermediate that is reached before that rise's top. B3LYP-D4, with estimated thermal terms, judges which minima off the path are so reached. But where such a minimum seemed deep enough to raise the barrier, and its way in lay within about 30 kJ/mol of that top, ωB97M-V at 25 °C settles it for all methods. Every method's barrier is along the path that is lowest by ωB97M-V, which needn't be its own lowest. Rates are Eyring's, with no tunnelling or recrossing. The continuum is that of pure water at 25 °C at every temperature, which is a rough stand-in for a hot or concentrated bath, and its own entropy is counted in the energy. Bringing molecules together costs a gas's entropy here, so a barrier from the separate reactants probably grows too fast with temperature, by roughly 15 kJ/mol in 100 K, and these rates give no reliable activation energy."}, "known_errors": "These calculations missed their check against measurements, in every method. On 31 measured rates of molecules in water, ωB97M-V's barriers are 13 kJ/mol (17%) off on average, which is over a hundredfold in rate. It orders 49 of 53 clearly different pairs of molecules' rates rightly, but its differences are about as far off as the measured ones are large. Against 19 etch rates of Si, Ge and their compounds, each taken as one site's barrier, it's 27 kJ/mol (30%) off, and orders only 16 of 21 clear pairs rightly, so it doesn't predict selectivities. Its 22 activation energies are 30 kJ/mol (51%) too low on average. No molecule tested an oxidation, fluoride's attack on Si, or any bond of Si or Ge but Si–O, and nothing tested HfO₂, ZrO₂, a low-k film or any III–V compound but AlN. In our own tests, three new searches in place of the one, with an earlier and less thorough way of following them up, moved 102 barriers by 4 kJ/mol (6%) on average, 13 of them by over 10, and by at most 26. Converging and vibrating the structures again in a triple-zeta basis on every atom moved 21 smaller cases' barriers by 1.2 kJ/mol (1.4%) on average, and by at most 4. The forces leave out the grid's response. Adding it, on a finer grid, moved 34 structures' free energies by 0.3 kJ/mol on average (0.4% of a typical barrier), and by at most 3.", "separate_reactants": {"about": "The zero of every level is the cluster alone at 1 mol/L, and the etchant together with its waters at 1 mol/L, each in the continuum. The etchant's waters are arranged as in a further search, for forms with fewer hydrogen bonds, whose softer vibrations lower the free energy. ", "cluster": {"centre": "Si2", "centre's_charge": 1.61, "centre's_neighbours": [{"atoms": "Si2–C4", "group": "CH₃, which leaves", "length_ang": 1.867, "bond_order": 0.82, "charge": -0.92}, {"atoms": "Si2–C1", "group": "CH₃", "length_ang": 1.867, "bond_order": 0.82, "charge": -0.92, "angle_from_the_leaving_atom": 110}, {"atoms": "Si2–C3", "group": "CH₃", "length_ang": 1.862, "bond_order": 0.84, "charge": -0.91, "angle_from_the_leaving_atom": 112}, {"atoms": "Si2–O5", "group": "OH", "length_ang": 1.684, "bond_order": 0.73, "charge": -0.92, "hydrogen_bonds_accepted": 0, "angle_from_the_leaving_atom": 109}], "highest_filled_eV": -10.185, "lowest_empty_eV": 0.965}, "etchant_with_its_waters": {"molecules": "HF₂⁻ + 3 H₂O", "highest_filled_eV": -11.33, "imaginary_modes_counted_as_real_per_cm": ["52i"]}}, "mechanism": "direct: no adduct of the new group was found to lie on the path", "lowest_path_found": [{"point": "the reactants' complex", "molecules": "SiC₃H₁₀O + HF₂⁻ + 3 H₂O", "free_energy_at_25_C_kJ_per_mol": {"ωB97M-V": 32.0, "PBE0-D3(BJ)": 27.6, "r²SCAN-D4": 23.7, "LC-ωPBE-D3(BJ)": 35.1, "CCSD(T)": 35.3, "ωB97M-V in C-PCM": 28.5}, "energy_without_thermal_terms_by_ωB97M-V_kJ_per_mol": -36.4, "centre": "Si2", "centre's_charge": 1.59, "centre's_neighbours": [{"atoms": "Si2–C5", "group": "CH₃, which leaves", "length_ang": 1.866, "bond_order": 0.82, "charge": -0.92}, {"atoms": "Si2–C1", "group": "CH₃", "length_ang": 1.867, "bond_order": 0.82, "charge": -0.92, "angle_from_the_leaving_atom": 111}, {"atoms": "Si2–C3", "group": "CH₃", "length_ang": 1.862, "bond_order": 0.84, "charge": -0.91, "angle_from_the_leaving_atom": 112}, {"atoms": "Si2–O4", "group": "OH", "length_ang": 1.68, "bond_order": 0.72, "charge": -0.87, "hydrogen_bonds_accepted": 2, "angle_from_the_leaving_atom": 109}]}, {"point": "saddle 1", "what": "Between the two ends of its descents, Si2–F6 forms, Si2–C5 breaks and H26 moves from F7 to C5.", "unstable_mode_per_cm": "903i", "that_mode_mostly_changes": ["C5–H26", "F7–H26"], "free_energy_at_25_C_kJ_per_mol": {"ωB97M-V": 169.2, "PBE0-D3(BJ)": 176.5, "r²SCAN-D4": 159.1, "LC-ωPBE-D3(BJ)": 182.3, "CCSD(T)": 179.1, "ωB97M-V in C-PCM": 172.9}, "energy_without_thermal_terms_by_ωB97M-V_kJ_per_mol": 103.7, "centre": "Si2", "centre's_charge": 1.64, "centre's_neighbours": [{"atoms": "Si2–C5", "group": "CH₃, which leaves", "length_ang": 2.233, "bond_order": 0.39, "charge": -0.93}, {"atoms": "Si2–C1", "group": "CH₃", "length_ang": 1.878, "bond_order": 0.81, "charge": -0.9, "angle_from_the_leaving_atom": 88}, {"atoms": "Si2–C3", "group": "CH₃", "length_ang": 1.88, "bond_order": 0.81, "charge": -0.9, "angle_from_the_leaving_atom": 96}, {"atoms": "Si2–O4", "group": "OH", "length_ang": 1.704, "bond_order": 0.69, "charge": -0.86, "hydrogen_bonds_accepted": 1, "angle_from_the_leaving_atom": 86}, {"atoms": "Si2–F6", "group": "F", "length_ang": 1.808, "bond_order": 0.42, "charge": -0.65, "hydrogen_bonds_accepted": 1, "angle_from_the_leaving_atom": 173}], "other_changing_bonds": [{"atoms": "C5–H26", "length_ang": 1.467, "bond_order": 0.33}, {"atoms": "F7–H26", "length_ang": 1.122, "bond_order": 0.44}], "other_imaginary_modes_counted_as_real_per_cm": ["27i"]}, {"point": "the products' complex", "molecules": "SiC₂H₇OF + CH₄ + F⁻ + 3 H₂O", "free_energy_at_25_C_kJ_per_mol": {"ωB97M-V": -76.2, "PBE0-D3(BJ)": -68.1, "r²SCAN-D4": -83.7, "LC-ωPBE-D3(BJ)": -65.4, "CCSD(T)": -73.7, "ωB97M-V in C-PCM": -78.9}, "energy_without_thermal_terms_by_ωB97M-V_kJ_per_mol": -141.6, "centre": "Si2", "centre's_charge": 1.77, "centre's_neighbours": [{"atoms": "Si2–C5", "group": "CH₄, which leaves", "length_ang": 4.079, "bond_order": 0, "charge": -0.67}, {"atoms": "Si2–C1", "group": "CH₃", "length_ang": 1.847, "bond_order": 0.83, "charge": -0.93}, {"atoms": "Si2–C3", "group": "CH₃", "length_ang": 1.85, "bond_order": 0.81, "charge": -0.94}, {"atoms": "Si2–O4", "group": "OH", "length_ang": 1.633, "bond_order": 0.82, "charge": -0.95, "hydrogen_bonds_accepted": 0}, {"atoms": "Si2–F7", "group": "F", "length_ang": 1.655, "bond_order": 0.58, "charge": -0.59, "hydrogen_bonds_accepted": 0}]}], "barrier": {"at_25_C_kJ_per_mol": {"ωB97M-V": 169.2, "PBE0-D3(BJ)": 176.5, "r²SCAN-D4": 159.1, "LC-ωPBE-D3(BJ)": 182.3, "CCSD(T)": 179.1, "ωB97M-V in C-PCM": 172.9}, "range_over_the_methods_kJ_per_mol": 23.2, "that_range_as_percent_of_ωB97M-V's_barrier": 14, "by_ωB97M-V_it_runs": "from the separate reactants to saddle 1", "its_parts_by_ωB97M-V_kJ_per_mol": {"energy_in_a_vacuum": 62.9, "the_continuum": 40.8, "zero_point_energy": 5.2, "thermal_enthalpy": -4.1, "minus_T_times_entropy": 64.4}, "the_same_rise_by_the_structures'_B3LYP-D4_kJ_per_mol": 199.5}, "rates": [{"celsius": 25, "barrier_by_ωB97M-V_kJ_per_mol": 169.2, "log10_of_the_rate_per_second_with_1_mol_per_L_of_etchant": {"ωB97M-V": -16.8, "PBE0-D3(BJ)": -18.1, "r²SCAN-D4": -15.1, "LC-ωPBE-D3(BJ)": -19.2, "CCSD(T)": -18.6, "ωB97M-V in C-PCM": -17.5}, "log10_of_the_dilute_rate_constant_from_the_separate_reactants_by_ωB97M-V_L_per_mol_s": -16.8}, {"celsius": 80, "barrier_by_ωB97M-V_kJ_per_mol": 180.6, "log10_of_the_rate_per_second_with_1_mol_per_L_of_etchant": {"ωB97M-V": -13.8, "PBE0-D3(BJ)": -14.9, "r²SCAN-D4": -12.4, "LC-ωPBE-D3(BJ)": -15.8, "CCSD(T)": -15.3, "ωB97M-V in C-PCM": -14.4}}], "another_path": {"mechanism": "dissociative: the bond breaks before the new group binds", "points": ["the reactants' complex", {"point": "saddle 2", "what": "Between the two ends of its descents, Si2–C5 breaks, H17 moves from O4 to F6 and H21 moves from F7 to C5.", "unstable_mode_per_cm": "567i", "that_mode_mostly_changes": ["F7–H21", "C5–H21"], "free_energy_at_25_C_kJ_per_mol": {"ωB97M-V": 186.9, "PBE0-D3(BJ)": 180.2, "r²SCAN-D4": 164.8, "LC-ωPBE-D3(BJ)": 189.9, "CCSD(T)": 202.0, "ωB97M-V in C-PCM": 195.0}, "energy_without_thermal_terms_by_ωB97M-V_kJ_per_mol": 121.5, "centre": "Si2", "centre's_charge": 1.66, "centre's_neighbours": [{"atoms": "Si2–C5", "group": "CH₄, which leaves", "length_ang": 2.073, "bond_order": 0.41, "charge": -0.87}, {"atoms": "Si2–C1", "group": "CH₃", "length_ang": 1.85, "bond_order": 0.85, "charge": -0.9, "angle_from_the_leaving_atom": 98}, {"atoms": "Si2–C3", "group": "CH₃", "length_ang": 1.846, "bond_order": 0.85, "charge": -0.92, "angle_from_the_leaving_atom": 109}, {"atoms": "Si2–O4", "group": "OH", "length_ang": 1.616, "bond_order": 0.88, "charge": -0.93, "hydrogen_bonds_accepted": 0, "angle_from_the_leaving_atom": 109}], "other_changing_bonds": [{"atoms": "O4–H17", "length_ang": 1.028, "bond_order": 0.64}, {"atoms": "C5–H21", "length_ang": 1.245, "bond_order": 0.56}, {"atoms": "F6–H17", "length_ang": 1.446, "bond_order": 0.19}, {"atoms": "F7–H21", "length_ang": 1.387, "bond_order": 0.21}]}, {"point": "intermediate 1", "what": "an intermediate with the bond broken and nothing in its place", "molecules": "SiC₂H₆O + HF₂⁻ + CH₄ + 3 H₂O", "free_energy_at_25_C_kJ_per_mol": {"ωB97M-V": 133.3, "PBE0-D3(BJ)": 133.9, "r²SCAN-D4": 121.6, "LC-ωPBE-D3(BJ)": 146.5, "CCSD(T)": 141.3, "ωB97M-V in C-PCM": 134.3}, "energy_without_thermal_terms_by_ωB97M-V_kJ_per_mol": 80.1, "centre": "Si2", "centre's_charge": 1.68, "centre's_neighbours": [{"atoms": "Si2–C5", "group": "CH₄, which leaves", "length_ang": 3.132, "bond_order": 0, "charge": -0.69}, {"atoms": "Si2–C1", "group": "CH₃", "length_ang": 1.836, "bond_order": 0.87, "charge": -0.93, "angle_from_the_leaving_atom": 90}, {"atoms": "Si2–C3", "group": "CH₃", "length_ang": 1.836, "bond_order": 0.87, "charge": -0.93, "angle_from_the_leaving_atom": 91}, {"atoms": "Si2–O4", "group": "O", "length_ang": 1.548, "bond_order": 1.3, "charge": -0.98, "hydrogen_bonds_accepted": 2, "angle_from_the_leaving_atom": 94}], "imaginary_modes_counted_as_real_per_cm": ["5i"]}, {"point": "held point 1", "what": "No lower saddle was found for this part, in which Si2–F7 forms and H25 moves from F7 to F6. In its place this is the structure relaxed with Si2–F7 held apart, from which DFT falls to the bonded side when it's let go.", "force_left_on_that_bond_eV_per_ang": 0.09, "free_energy_at_25_C_kJ_per_mol": {"ωB97M-V": 142.3, "PBE0-D3(BJ)": 142.2, "r²SCAN-D4": 132.7, "LC-ωPBE-D3(BJ)": 152.7, "CCSD(T)": 149.4, "ωB97M-V in C-PCM": 140.1}, "energy_without_thermal_terms_by_ωB97M-V_kJ_per_mol": 93.6, "centre": "Si2", "centre's_charge": 1.67, "centre's_neighbours": [{"atoms": "Si2–C5", "group": "CH₄, which leaves", "length_ang": 3.181, "bond_order": 0, "charge": -0.69}, {"atoms": "Si2–C1", "group": "CH₃", "length_ang": 1.836, "bond_order": 0.87, "charge": -0.93, "angle_from_the_leaving_atom": 90}, {"atoms": "Si2–C3", "group": "CH₃", "length_ang": 1.836, "bond_order": 0.87, "charge": -0.93, "angle_from_the_leaving_atom": 89}, {"atoms": "Si2–O4", "group": "O", "length_ang": 1.549, "bond_order": 1.3, "charge": -0.99, "hydrogen_bonds_accepted": 2, "angle_from_the_leaving_atom": 96}, {"atoms": "Si2–F7", "group": "FH", "length_ang": 3.677, "bond_order": 0, "charge": -0.65, "hydrogen_bonds_accepted": 0, "angle_from_the_leaving_atom": 169}]}, "the products' complex"], "barrier_at_25_C_kJ_per_mol": {"ωB97M-V": 186.9, "PBE0-D3(BJ)": 180.2, "r²SCAN-D4": 164.8, "LC-ωPBE-D3(BJ)": 189.9, "CCSD(T)": 202.0, "ωB97M-V in C-PCM": 195.0}}, "net_reaction": {"about": "That bond's reaction with the neutral reagent, between separate molecules in the continuum with no explicit water, each at 1 mol/L but for water, which is pure. Against eight measured equilibria, ωB97M-V's net reactions are 28 kJ/mol (109%) too favourable for the four in which HF replaces a borate's OH, and 6 (47%) off on average for the rest. Against the NBS tables (Wagman et al., J. Phys. Chem. Ref. Data 11, Suppl. 2, 1982), ωB97M-V in SMD hydrates a lone HF 14 kJ/mol (43%) too weakly, and a water 4 kJ/mol (16%) too strongly, which by itself makes the side with HF too high.", "smiles": "C[Si](C)(C)O + F >> C + C[Si](C)(O)F", "free_energy_at_25_C_kJ_per_mol": {"ωB97M-V": -148.8, "PBE0-D3(BJ)": -140.6, "r²SCAN-D4": -154.1, "LC-ωPBE-D3(BJ)": -142.8, "CCSD(T)": -147.3, "ωB97M-V in C-PCM": -153.1}, "energy_without_thermal_terms_by_ωB97M-V_kJ_per_mol": -147.9}, "other_saddles_or_held_points": {"about": "These are the structures' own B3LYP-D4 energies, with no thermal terms, above the reactants' complex. None is on the paths above.", "list": [{"between": ["the reactants' complex", "an adduct"], "is_a_saddle": true, "energy_kJ_per_mol": 67.3, "changing_bonds_ang": ["Si–F 2.26"]}, {"between": ["the reactants' complex", "an intermediate with the bond broken and nothing in its place"], "is_a_saddle": true, "energy_kJ_per_mol": 158.5, "changing_bonds_ang": ["Si–C 2.09", "C–H 1.23", "F–H 1.41"]}, {"between": ["the products' complex", "an adduct"], "is_a_saddle": true, "energy_kJ_per_mol": 173.2, "changing_bonds_ang": ["Si–C 2.31", "C–H 1.54", "F–H 1.08"]}]}, "starts_in_the_search": 8136, "doubts": ["Some of these results are doubtful; see the notes after them."], "series": ["Si–CH₃, with OH or CH₃ on the centre, in which what changes is the number of CH₃ groups on the centre", "Si(CH₃)₂(OH)–CH₃ with each etchant"], "structures_ang": {"the separate cluster": ["C 0.911 1.222 0.912", "Si -0.200 0.143 -0.131", "C 0.673 -0.459 -1.662", "C -0.860 -1.277 0.886", "O -1.486 1.062 -0.714", "H 0.367 1.624 1.784", "H 1.302 2.073 0.330", "H 1.771 0.643 1.290", "H 1.034 0.386 -2.272", "H 1.545 -1.077 -1.388", "H 0.004 -1.074 -2.286", "H -1.527 -1.919 0.288", "H -0.032 -1.901 1.262", "H -1.428 -0.909 1.757", "H -2.073 1.462 -0.056"], "the reactants' complex": ["C 1.727 1.186 1.792", "Si -0.027 1.111 1.158", "C -1.209 0.527 2.473", "O -0.118 -0.052 -0.051", "C -0.540 2.763 0.457", "F -1.391 -2.728 -3.094", "F 0.867 -2.640 -2.653", "O 1.320 -0.039 -2.331", "O -2.477 -1.069 -1.130", "O 0.776 -2.724 0.094", "H 2.046 0.210 2.192", "H 1.819 1.933 2.600", "H 2.425 1.471 0.987", "H -2.233 0.444 2.074", "H -0.911 -0.461 2.861", "H -1.229 1.233 3.319", "H 0.443 0.056 -0.865", "H -0.496 3.546 1.234", "H 0.127 3.067 -0.367", "H -1.571 2.726 0.068", "H -0.343 -2.699 -2.905", "H 1.228 -1.009 -2.505", "H 2.267 0.105 -2.188", "H -1.668 -0.691 -0.718", "H -2.135 -1.659 -1.831", "H 0.860 -2.797 -0.881", "H 0.442 -1.809 0.211"], "saddle 1": ["C -1.871 -2.113 -0.131", "Si -0.439 -0.909 0.036", "C 0.499 -0.941 1.665", "O -0.081 0.092 -1.296", "C -1.911 0.657 0.642", "F 0.735 -2.094 -0.662", "F 0.279 1.966 0.941", "O 3.258 -1.015 -0.944", "O 2.685 1.637 -0.213", "O -0.938 2.505 -2.212", "H -2.637 -1.974 0.645", "H -2.360 -1.980 -1.111", "H -1.503 -3.150 -0.077", "H 0.647 -1.993 1.960", "H 1.498 -0.493 1.547", "H -0.019 -0.416 2.479", "H 0.553 -0.313 -1.906", "H -2.546 0.434 -0.229", "H -2.085 1.740 0.800", "H -2.335 0.163 1.530", "H 1.798 1.731 0.207", "H 3.069 -0.088 -0.676", "H 2.396 -1.470 -0.845", "H 3.310 1.971 0.448", "H -0.638 1.636 -1.847", "H -0.587 1.281 0.746", "H -0.775 3.134 -1.494"], "the products' complex": ["C -3.095 1.214 0.423", "Si -1.594 0.433 -0.316", "C -1.039 -1.131 0.502", "O -0.419 1.559 -0.450", "C 0.753 1.520 2.838", "F 1.799 0.802 -1.394", "F -1.995 -0.014 -1.858", "O 2.662 -1.109 0.129", "O 1.653 -2.939 -1.770", "O 0.654 -0.711 -3.201", "H -3.398 2.108 -0.146", "H -2.890 1.519 1.462", "H -3.939 0.505 0.435", "H -0.742 -0.935 1.544", "H -0.178 -1.569 -0.026", "H -1.855 -1.872 0.509", "H 0.487 1.277 -0.800", "H 1.115 1.527 3.877", "H 0.979 2.485 2.362", "H -0.334 1.355 2.827", "H 1.248 0.713 2.279", "H 2.372 -0.337 -0.436", "H 3.627 -1.042 0.175", "H 1.247 -2.253 -2.344", "H 2.060 -2.407 -1.051", "H 1.112 -0.102 -2.560", "H -0.290 -0.596 -3.011"], "saddle 2": ["C -2.558 -1.256 1.563", "Si -1.271 -0.632 0.390", "C -1.675 -0.950 -1.383", "O 0.194 -1.096 0.892", "C -1.504 1.392 0.769", "F 2.087 -1.874 -0.494", "F 0.450 1.448 -0.958", "O 3.897 -0.334 0.695", "O 2.465 2.096 0.599", "O 1.828 -0.220 -2.543", "H -2.322 -0.983 2.603", "H -2.586 -2.357 1.492", "H -3.556 -0.866 1.311", "H -0.886 -0.597 -2.061", "H -1.800 -2.038 -1.524", "H -2.625 -0.461 -1.651", "H 0.962 -1.394 0.278", "H -1.259 2.449 0.550", "H -1.309 1.282 1.846", "H -2.574 1.325 0.526", "H -0.595 1.245 -0.069", "H 3.255 -0.943 0.252", "H 3.444 0.538 0.675", "H 1.710 1.885 -0.012", "H 2.957 2.802 0.155", "H 1.294 0.447 -2.054", "H 1.977 -0.909 -1.849"], "intermediate 1": ["C 2.980 0.376 -0.665", "Si 1.513 0.929 0.289", "C 1.757 1.240 2.082", "O 0.171 1.254 -0.410", "C 0.772 -2.061 0.854", "F -2.938 -1.307 0.766", "F -2.188 -2.137 -1.226", "O -3.211 1.660 -1.941", "O -2.313 1.329 0.730", "O -1.016 -0.055 -2.503", "H 2.693 -0.042 -1.640", "H 3.558 -0.363 -0.090", "H 3.630 1.254 -0.835", "H 0.798 1.344 2.609", "H 2.352 0.431 2.534", "H 2.329 2.179 2.194", "H -1.389 1.329 0.380", "H 1.766 -1.929 1.304", "H 0.435 -3.092 1.032", "H 0.818 -1.890 -0.231", "H -2.565 -1.730 -0.228", "H -3.028 1.639 -0.975", "H -2.498 1.084 -2.297", "H 0.048 -1.373 1.316", "H -2.546 0.375 0.801", "H -0.521 0.402 -1.782", "H -1.408 -0.846 -2.068"], "held point 1": ["C 1.995 1.342 0.747", "Si 0.944 0.098 -0.101", "C 1.612 -1.607 -0.223", "O -0.490 0.438 -0.579", "C 2.364 0.804 -2.859", "F -1.477 -2.639 1.941", "F -0.183 -1.178 3.158", "O -4.244 0.489 0.917", "O -2.169 2.373 0.425", "O -2.524 -1.353 -0.117", "H 1.977 1.123 1.830", "H 3.039 1.257 0.406", "H 1.626 2.365 0.585", "H 2.681 -1.585 -0.489", "H 1.521 -2.079 0.771", "H 1.052 -2.210 -0.953", "H -1.518 1.730 0.054", "H 3.162 0.508 -2.162", "H 1.826 1.681 -2.469", "H 1.666 -0.033 -3.013", "H -2.940 1.810 0.649", "H -4.347 0.303 1.862", "H -3.659 -0.238 0.575", "H 2.816 1.069 -3.825", "H -0.783 -1.861 2.591", "H -1.795 -0.736 -0.364", "H -2.152 -1.870 0.642"]}, "notes_on_the_results": {"doubts": ["The structures' own method gives a barrier 30 kJ/mol higher, so ωB97M-V's own saddle may lie elsewhere."]}, "run_times": ["search by a learned potential (OrbMol-v2) plus a model of solvation (27 atoms): 553 s on 32 vCPUs (AMD EPYC).", "convergence of saddles, with the descents to their ends, by B3LYP-D4 in C-PCM water, in PySCF, 5 runs (27 atoms): 375 to 1,122 s each on 8 vCPUs (AMD EPYC).", "relaxation of the lowest candidates by B3LYP-D4 in C-PCM water, in PySCF, 3 runs (27 atoms): 291 to 569 s each on 8 vCPUs (AMD EPYC, Intel Xeon).", "vibrations by B3LYP-D4 in C-PCM water, in PySCF, 6 runs (27 atoms): 449 to 730 s each on 16 vCPUs (AMD EPYC).", "def2-TZVPD single points in PySCF, in four functionals in SMD water, and in ωB97M-V also in C-PCM and a vacuum, 12 runs (2 to 27 atoms): 11 to 953 s each on 4 vCPUs (AMD EPYC, Intel Xeon).", "search by a learned potential (OrbMol-v2) plus a model of solvation, 3 runs (12 to 15 atoms): 17 to 333 s each on 16 vCPUs (AMD EPYC, Intel Xeon).", "relaxation of the lowest candidates by B3LYP-D4 in C-PCM water, in PySCF, 5 runs (2 to 15 atoms): 12 to 105 s each on 4 vCPUs (AMD EPYC).", "vibrations by B3LYP-D4 in C-PCM water, in PySCF, 5 runs (2 to 15 atoms): 7 to 264 s each on 4 vCPUs (AMD EPYC).", "search by a learned potential (OrbMol-v2) plus a model of solvation, 2 runs (2 to 5 atoms): 11 to 12 s each on 4 vCPUs (AMD EPYC)."]}